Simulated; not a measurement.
{"formula": "Ce2SbS5Br", "space_group": "P2_1/c", "property": "band gap", "method": {"name": "HSE06, without phonons or spin–orbit coupling", "program": "dft", "known_error": "We have no test on such magnets, and in our tests on 44 magnetic insulators of 3d metals HSE06 missed the measured gap by 0.7 eV on average."}, "notes": ["The least direct gap is taken within one spin.", "HSE06's band edges were sought on its k-mesh, at points where the ground state's bands lie at or near their edges, and where its own levels pointed to a narrower gap. So a place that symmetry doesn't fix is usually taken from those bands, and is only rough.", "Spin–orbit coupling, which is left out, splits a partly filled f shell, and may change this gap markedly.", "Coordinates of k are in the reciprocal axes of the conventional cell.", "The remaining notes are on the crystal's structure and ground state.", "r²SCAN leaves the 4f electron of trivalent Ce at the Fermi level, which can make an insulator a metal. A partly filled 4f shell has several states in r²SCAN, and a calculation can end in one that is up to 0.1 eV per atom above the lowest.", "r²SCAN can choose the wrong magnetic order, or give one to a crystal that really has none."], "caution": "The crystal's structure or ground state is in some doubt; see the notes after the results.", "structure": {"cell": {"a": 5.542, "b": 17.829, "c": 8.906, "beta": 90.05}, "sites": [["Ce", "4e", 0.241, 0.1977, 0.3449], ["Ce", "4e", 0.2512, 0.0301, 0.7777], ["Sb", "4e", 0.2963, 0.6691, 0.4829], ["S", "4e", 0.0636, 0.1734, 0.6565], ["S", "4e", 0.2468, 0.5425, 0.5736], ["S", "4e", 0.2551, 0.6414, 0.2147], ["S", "4e", 0.259, 0.1547, 0.0203], ["S", "4e", 0.438, 0.1736, 0.6554], ["Br", "4e", 0.2481, 0.0279, 0.4038]], "relaxed_in": "r²SCAN", "starting_structure": "a calculated one from the Materials Project"}, "values": {"band_gap_eV": 2.67, "gap_type": "indirect, but nearly direct", "valence_top_at": "near k = (0.25, 0, −0.25)", "conduction_bottom_at": "zone-boundary point k = (0.5, 0, 0)", "least_direct_gap_eV": 2.7, "least_direct_gap_at": "near k = (0.49, 0, 0.17)", "band_gap_with_spin_orbit_eV": null}, "ground_state": {"method": "r²SCAN", "program": "dft", "energy_above_hull_meV_per_atom": 7, "band_gap_eV": 0.79, "band_gap_with_spin_orbit_eV": 0.73, "magnetic_order": "ferromagnetic", "kind_of_order_is_decided_in_this_method": false}, "notes_on_the_results": {"notes": ["Both edges belong to the majority spin.", "HSE06 with spin–orbit coupling isn't set up here for magnets. The change that the coupling makes in r²SCAN would leave a gap of 2.62 eV, but what it does to this partly filled shell there needn't hold in HSE06.", "The remaining notes are on the crystal's structure and ground state.", "The crystal's relaxation began in space group Pnma with 36 atoms in the primitive cell, and didn't keep that symmetry.", "The magnetic order is undecided, since no other order was obtained on this structure."]}, "run_times": {"this_property": ["HSE06 single point with band energies (36 atoms, 8 k-points, bands at 5 k-points, spin-polarised): 40 min on 32 vCPUs (AMD EPYC)."]}}